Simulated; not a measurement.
{"formula": "Tm2Ni21B6", "space_group": "Fm-3m", "property": "plasma frequency and Fermi velocity", "method": {"name": "r²SCAN", "program": "Our DFT code and BoltzTraP2 26.3.1", "known_error": "In our tests on 28 metals, its plasma frequencies missed the measured ones by 13% in the median and were mostly too high, most of all in the magnets Fe and FeSn, at 1.7 and 2.6 times the measured."}, "notes": ["BoltzTraP2 interpolated the bands from 35 irreducible k-points. The sums over the Fermi surface are at 300 K, without spin–orbit coupling. The plasma frequency is Drude's, unscreened. All electrons are taken to have one mean free path λ, which isn't calculated. Correlations that make electrons heavier are left out.", "These are the figures of the magnetic order that is given, and can change much with that order.", "The remaining notes are on the crystal's structure and ground state.", "Tm is calculated as trivalent, with its 4f electrons held in the core, so their moment and levels are left out. Its PAW file is pslibrary's, regenerated with an added f projector that was set by agreement with VASP."], "caution": "The crystal's structure or ground state is in some doubt; see the notes after the results.", "structure": {"cell": {"a": 10.541}, "sites": [["Tm", "8c", 0.25, 0.25, 0.25], ["Ni", "4a", 0, 0, 0], ["Ni", "32f", 0.3873, 0.3873, 0.3873], ["Ni", "48h", 0, 0.1685, 0.1685], ["B", "24e", 0.2705, 0, 0]], "relaxed_in": "r²SCAN", "starting_structure": "a measured one from the Crystallography Open Database"}, "values": {"plasma_frequency_eV": 2.77, "rms_fermi_velocity_1e5_m_per_s": 2.54, "resistivity_times_mean_free_path_1e-16_ohm_m2": 19.5, "spin_polarisation_of_current_percent": 27}, "ground_state": {"method": "r²SCAN", "program": "our DFT code", "energy_above_hull_meV_per_atom": 0, "magnetic_order_without_4f_moments": "ferromagnetic"}, "notes_on_the_results": {"notes": ["The mean plasma frequency is 2.21 eV for the majority spin and 1.67 eV for the minority spin, which add in squares. In these sums the two spins have 0.21 and 0.25 states per eV and atom, with root-mean-square velocities of 3.00 and 2.07 × 10⁵ m/s. With one relaxation time, the current's spin polarisation is 27%, in favour of the majority spin.", "The remaining notes are on the crystal's structure and ground state.", "DFT often gives a metal weak moments, outside its 4f shells, that the real one lacks, so this one's may not be real. In the real crystal, ordered 4f spins can induce such weak moments, and set their order."]}, "run_times": {"this_property": ["Our DFT code, r²SCAN single point with band energies, 4 runs (29 atoms, 8×8×8 k-mesh, spin-polarised): from 60 s (bands at 35 k-points) to 2.3 min (bands at 160 k-points) on 16 vCPUs, summing to 6.1 min.", "BoltzTraP2, band interpolation and Boltzmann transport, 2 runs (29 atoms, 32 bands): 11 s (20 irreducible k-points) and 12 s (35 irreducible k-points) on 4 vCPUs (AMD EPYC).", "Together these used 99 vCPU-minutes."]}}